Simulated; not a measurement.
{"formula": "Sr2Pd4InSn", "space_group": "P-3m1", "property": "Bader charges", "method": {"name": "r²SCAN, with Bader's analysis of the density", "program": "our DFT code", "known_error": "In our tests on over 100 crystals, our DFT code's and VASP's mean charges of an element differed by 0.01 e in the median, and by about 0.3 e at most, in perchlorates, where our DFT code's match a calculation with all the electrons."}, "notes": ["A Bader charge is not an oxidation state: in a salt it's usually smaller, and in an alloy it also counts how the atoms share the space.", "Our own script averages the atoms' charges, and gives any maximum of the density on a bond between two like atoms of a non-metal or metalloid to those atoms.", "Electrons between the atoms, as in an electride, count as an atom's unless the density has a maximum there.", "The values leave out spin–orbit coupling."], "values": {"mean_charges_e": {"Sr": 1.42, "Pd": -0.8, "In": 0.25, "Sn": 0.12}, "mean_basin_volumes_Å3": {"Sr": 20.4, "Pd": 24.9, "In": 24.2, "Sn": 26.6}}, "structure": {"cell": {"a": 4.605, "c": 10.422}, "sites": [["Sr", "2d", "1/3", "2/3", 0.25], ["Pd", "2d", "1/3", "2/3", 0.5487], ["Pd", "2d", "1/3", "2/3", 0.951], ["In", "1a", 0, 0, 0], ["Sn", "1b", 0, 0, 0.5]], "relaxed_in": "r²SCAN", "starting_structure": "a calculated one from the Open Quantum Materials Database"}, "ground_state": {"method": "r²SCAN", "program": "our DFT code", "energy_above_hull_meV_per_atom": 21, "magnetic_order": "none"}, "run_times": {"this_property": ["Our DFT code, r²SCAN single point with Bader charges (8 atoms, 605 k-points): 24 s on 4 vCPUs (AMD EPYC)."]}}